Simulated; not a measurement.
{"material": "amorphous SiO₂/largely crystalline HfO₂ with an oxide layer of 75% Sc and 25% Al", "family": "dipole layers between amorphous silica and largely crystalline hafnia", "design": {"dopant": "Sc", "codopant": "Al", "share": 25}, "added_cations_1e14_per_cm2": {"Al": 1.81, "Sc": 5.44}, "method": "Learned potentials made this structure. NEP89 quenched the two films, and PET-MAD relaxed them, and then, with every mass set to 25 u, melted the middle of the stack at 5000 K, held it at 3200 K for 4.5 ps, cooled it to 1400 K in 9 ps and then to 100 K, and relaxed it. r²SCAN at 500 eV (PAW, Γ point, dipole correction) then relaxed it for up to 12 steps, towards 0.12 eV/Å. Atoms tagged 0 stayed where the potentials put them, and those tagged 2 moved as one body. The undoped stacks' and crystalline oxides' values were calculated beforehand in the DFT code, with the same PAW files. A threshold shift is the vacuum step of a blank, which is the same stack with a layer of HfO₂, less this stack's.", "check_against_measurements": "This method missed its check: for six elements, differences between mean shifts were 0.32 V off, where 0.25 was allowed and predicting no change gives 0.44. That supports a large change's direction, and not its size. The other quantities are unchecked. Measured with Al alone, in other stacks: +40 mV for each 10¹⁴/cm² (Suarez-Segovia et al., IEEE Electron Device Letters), and +0.12 V for 0.56 nm of its oxide (Zheng et al., IEEE Transactions on Electron Devices, 2022). Measured with Sc alone, in other stacks: −0.05 V for a whole film of its oxide, with fixed charge taken out (Adachi et al., ECS Transactions 11(4), 157, 2007).", "limits": "There is no silicon channel, gate metal or fixed charge, and the layer was put at the interface by hand. The potentials have no explicit long-range electrostatics. PET-MAD's energies favour large dipoles more than r²SCAN's do, so it probably exaggerates differences between layers. The slab's free faces can set its gap. The melt's height is fixed by an assumed volume for each oxide, which the added thickness mostly repeats.", "note": "This is one small glass. Its step scatters from glass to glass by 0.6 to 1.2 V, depending on the layer, so only the mean of many is a prediction. A state's shares are as the DFT code divides it among the atoms, and another division would give other shares.", "zero_of_the_shifts": "The blank only adds HfO₂ to HfO₂, which should shift nothing, yet its vacuum step lies 0.26 ± 0.05 V from that of the stack with no layer, for an unknown cause. So the zero of these shifts is unsure by about that much, and those from the blank were mostly more negative than the measured ones. This layer's mean shift is negative from the blank and positive from the stack with no layer, so the calculation doesn't show which way it moves a threshold.", "threshold_shift_of_all_cells_V": {"mean": -0.063, "standard_error": 0.067, "cells": 127, "mean_from_the_stack_with_no_layer": 0.198}, "r2SCAN": {"vacuum_step_hafnia_less_silica_eV": -0.443, "slab_gap_eV": 4.063, "highest_filled_state_shares": {"O": 0.95, "Si": 0.0, "Hf": 0.05, "Sc": 0.0, "Al": 0.0}, "lowest_empty_state_shares": {"O": 0.32, "Si": 0.01, "Hf": 0.33, "Sc": 0.34, "Al": 0.0}, "threshold_shift_V": -1.05, "largest_force_left_eV_per_angstrom": 0.73, "dopants": {"Al": {"effective_coordination_number": 4.34, "oxygen_bond_angstrom": 1.785, "share_of_its_oxygens_on_Si": 0.33, "share_of_its_oxygens_on_Hf": 0.67}, "Sc": {"effective_coordination_number": 5.12, "oxygen_bond_angstrom": 2.101, "share_of_its_oxygens_on_Si": 0.44, "share_of_its_oxygens_on_Hf": 0.64}}, "Si_O_Si_bridges": 41, "oxygens_on_one_Si": 14, "O_O_bonds": 0}, "HSE06_on_that_structure": {"vacuum_step_hafnia_less_silica_eV": -0.489, "slab_gap_eV": 5.23}, "structure_from_the_learned_potentials": {"cell_angstrom": [10.5, 10.5, 29.0], "elements": "O Si Si O O Si Si O O Si O O Si O O O O O Si O O O O O O O O O Si O O Si O O O Si Si O O O Si O O O Si O O Si O O Si Si Si O Si O O O O Si O O Si Si Si O Si Si O O O O Hf Hf O Hf Hf O O O Hf Hf O O O O O O O O O O Hf O O O Hf Hf Hf O O O O O O Hf O Hf O O O O O O O O O Hf Hf Hf O O O Hf O O O Hf O O Hf Hf Hf O O Hf O O Hf O O Hf O Hf Sc Sc Sc O O O O Al O Sc O O Al O O O Sc Sc O O", "tags": "10001011111010010011000010101010111011110000100001011100011010100010011012111211221212221212222112122111222112121122222121111112121121222211112211111111111111111111", "positions_angstrom": [[10.48, 0.249, 10.023], [2.773, 7.508, 6.332], [5.548, 6.995, 7.136], [3.584, 1.217, 8.077], [2.511, 1.279, 10.345], [3.217, 6.475, 8.843], [9.593, 3.699, 9.955], [5.483, 9.175, 14.703], [4.234, 9.861, 10.03], [6.054, 8.967, 13.162], [8.483, 2.584, 9.331], [2.497, 7.604, 7.932], [2.208, 7.772, 16.43], [8.548, 8.969, 6.174], [0.393, 4.509, 6.911], [0.047, 9.054, 12.708], [6.854, 7.806, 7.648], [10.115, 5.268, 9.274], [3.892, 0.923, 9.62], [5.088, 8.306, 12.034], [9.142, 8.653, 8.745], [6.147, 5.694, 6.375], [2.276, 0.732, 5.945], [8.913, 0.657, 7.712], [0.473, 2.87, 10.001], [10.33, 0.14, 5.567], [0.85, 1.367, 12.192], [8.212, 4.478, 7.618], [1.128, 8.223, 11.824], [4.796, 1.503, 5.795], [7.145, 4.836, 13.162], [2.027, 4.667, 6.865], [3.3, 7.185, 10.334], [8.796, 0.662, 12.43], [5.045, 2.018, 10.028], [0.05, 9.358, 9.165], [5.288, 3.627, 9.799], [6.16, 4.776, 17.589], [6.24, 0.048, 12.642], [2.019, 4.015, 12.45], [6.69, 4.342, 7.075], [7.545, 0.778, 5.451], [4.416, 7.71, 6.18], [2.776, 3.269, 6.455], [7.398, 0.852, 11.777], [5.593, 3.934, 8.218], [2.401, 5.958, 5.897], [9.656, 5.201, 7.726], [9.346, 6.672, 7.116], [6.95, 2.377, 12.275], [8.824, 0.057, 6.18], [0.937, 1.44, 10.587], [3.837, 8.59, 11.019], [0.7, 8.284, 10.236], [1.202, 10.078, 6.272], [2.55, 5.073, 8.353], [4.798, 6.534, 8.497], [8.994, 4.032, 11.427], [4.02, 4.34, 10.564], [6.364, 1.635, 6.208], [6.557, 4.25, 10.579], [6.475, 1.238, 7.79], [7.44, 3.936, 11.897], [3.366, 1.736, 6.562], [7.773, 1.135, 8.774], [0.888, 9.844, 7.863], [3.599, 4.149, 12.144], [8.456, 7.984, 7.44], [6.737, 3.186, 5.963], [4.108, 2.699, 12.723], [7.358, 0.441, 10.189], [1.851, 8.677, 5.679], [4.628, 9.061, 19.0], [4.538, 2.279, 23.123], [8.919, 4.66, 17.18], [7.493, 8.546, 15.684], [0.973, 3.954, 19.45], [2.787, 1.13, 23.547], [4.707, 0.261, 17.94], [1.64, 3.491, 15.014], [2.784, 10.196, 22.02], [6.29, 10.195, 22.018], [4.255, 3.158, 18.12], [4.537, 3.532, 21.541], [6.077, 1.114, 15.812], [6.29, 8.822, 23.488], [9.788, 8.821, 23.499], [8.048, 8.784, 21.536], [9.594, 10.189, 19.85], [2.785, 6.383, 23.548], [5.567, 3.554, 15.214], [4.538, 0.807, 21.732], [9.785, 4.941, 22.024], [8.037, 6.06, 21.728], [6.288, 1.13, 23.546], [2.705, 4.882, 19.898], [8.024, 8.739, 19.168], [4.537, 7.529, 23.12], [4.458, 10.329, 16.039], [1.029, 8.783, 21.536], [8.04, 3.534, 21.539], [0.922, 4.736, 17.57], [7.518, 2.434, 18.392], [7.354, 8.119, 13.558], [1.036, 0.81, 21.731], [2.784, 4.942, 22.026], [4.536, 6.057, 21.733], [0.928, 9.067, 19.295], [6.355, 9.681, 19.878], [6.289, 3.571, 23.494], [6.45, 6.72, 15.746], [8.039, 0.81, 21.728], [0.807, 10.361, 17.829], [3.644, 1.059, 14.723], [1.036, 3.532, 21.544], [2.783, 8.822, 23.488], [6.287, 6.382, 23.547], [8.039, 2.277, 23.122], [6.287, 4.943, 22.023], [9.166, 1.244, 18.438], [4.538, 8.782, 21.536], [9.864, 7.751, 19.305], [6.27, 4.793, 20.03], [10.424, 10.384, 16.06], [0.151, 2.246, 19.177], [2.829, 9.552, 19.794], [9.792, 1.869, 16.56], [8.039, 7.529, 23.119], [1.325, 7.495, 17.818], [9.783, 3.569, 23.498], [5.861, 2.752, 17.121], [10.461, 3.857, 16.072], [1.034, 7.53, 23.121], [9.822, 5.001, 19.759], [9.784, 6.378, 23.549], [9.787, 10.191, 22.022], [9.787, 1.126, 23.549], [1.035, 6.058, 21.733], [4.558, 4.86, 19.133], [4.796, 6.858, 18.591], [9.125, 7.445, 16.239], [9.884, 6.39, 17.793], [2.787, 3.572, 23.499], [1.036, 2.276, 23.126], [10.212, 7.63, 14.344], [5.443, 1.938, 14.007], [5.754, 5.378, 14.405], [3.434, 8.747, 16.904], [2.676, 6.516, 15.563], [9.115, 9.546, 14.798], [1.075, 6.88, 12.756], [10.288, 0.235, 13.1], [0.707, 0.81, 14.513], [2.166, 2.138, 13.672], [4.079, 5.326, 13.187], [6.462, 8.533, 17.528], [6.283, 6.63, 17.532], [0.008, 5.574, 14.919], [1.108, 8.636, 15.505], [8.597, 9.965, 17.465], [1.897, 5.398, 14.037], [7.897, 4.428, 19.019], [7.815, 6.671, 18.562], [2.562, 9.007, 11.935]]}, "structure_after_r2SCAN": {"cell_angstrom": [10.5, 10.5, 29.0], "elements": "O Si Si O O Si Si O O Si O O Si O O O O O Si O O O O O O O O O Si O O Si O O O Si Si O O O Si O O O Si O O Si O O Si Si Si O Si O O O O Si O O Si Si Si O Si Si O O O O Hf Hf O Hf Hf O O O Hf Hf O O O O O O O O O O Hf O O O Hf Hf Hf O O O O O O Hf O Hf O O O O O O O O O Hf Hf Hf O O O Hf O O O Hf O O Hf Hf Hf O O Hf O O Hf O O Hf O Hf Sc Sc Sc O O O O Al O Sc O O Al O O O Sc Sc O O", "tags": "10001011111010010011000010101010111011110000100001011100011010100010011012111211221212221212222112122111222112121122222121111112121121222211112211111111111111111111", "positions_angstrom": [[10.51, 0.267, 10.011], [2.773, 7.508, 6.332], [5.548, 6.995, 7.136], [3.584, 1.217, 8.077], [2.516, 1.346, 10.262], [3.217, 6.475, 8.843], [9.534, 3.713, 9.958], [5.346, 9.028, 14.356], [4.124, 9.844, 10.024], [6.101, 8.759, 12.93], [8.428, 2.584, 9.338], [2.497, 7.604, 7.932], [1.554, 7.861, 16.233], [8.548, 8.969, 6.174], [0.393, 4.509, 6.911], [-0.113, 9.164, 12.549], [6.854, 7.806, 7.648], [10.115, 5.268, 9.274], [3.901, 0.921, 9.61], [5.094, 8.17, 11.814], [9.142, 8.653, 8.745], [6.147, 5.694, 6.375], [2.276, 0.732, 5.945], [8.913, 0.657, 7.712], [0.432, 2.91, 9.867], [10.33, 0.14, 5.567], [0.905, 1.54, 12.06], [8.212, 4.478, 7.618], [1.0, 8.233, 11.804], [4.796, 1.503, 5.795], [7.086, 4.522, 13.346], [2.027, 4.667, 6.865], [3.214, 7.139, 10.323], [8.818, 0.884, 12.276], [5.062, 2.002, 10.008], [0.05, 9.358, 9.165], [5.266, 3.631, 9.812], [5.372, 4.876, 17.309], [6.334, -0.156, 12.478], [1.966, 4.141, 12.45], [6.69, 4.342, 7.075], [7.545, 0.778, 5.451], [4.416, 7.71, 6.18], [2.776, 3.269, 6.455], [7.381, 0.795, 11.69], [5.593, 3.934, 8.218], [2.401, 5.958, 5.897], [9.656, 5.201, 7.726], [9.346, 6.672, 7.116], [6.791, 2.263, 12.161], [8.824, 0.057, 6.18], [0.962, 1.52, 10.458], [3.753, 8.54, 10.991], [0.708, 8.286, 10.189], [1.202, 10.078, 6.272], [2.55, 5.073, 8.353], [4.798, 6.534, 8.497], [8.922, 3.979, 11.442], [3.973, 4.316, 10.55], [6.364, 1.635, 6.208], [6.508, 4.269, 10.634], [6.475, 1.238, 7.79], [7.36, 3.828, 11.945], [3.366, 1.736, 6.562], [7.773, 1.135, 8.774], [0.888, 9.844, 7.863], [3.563, 4.18, 12.16], [8.456, 7.984, 7.44], [6.737, 3.186, 5.963], [3.943, 2.668, 12.669], [7.376, 0.344, 10.116], [1.851, 8.677, 5.679], [3.93, 9.207, 18.743], [3.833, 2.54, 22.804], [8.234, 4.769, 16.878], [7.046, 8.636, 15.697], [0.281, 4.087, 19.145], [2.082, 1.392, 23.228], [4.116, 0.565, 17.545], [1.1, 3.543, 14.907], [2.08, 10.457, 21.7], [5.586, 10.456, 21.699], [3.547, 3.174, 18.06], [3.833, 3.793, 21.222], [5.825, 0.831, 15.654], [5.585, 9.083, 23.169], [9.083, 9.082, 23.18], [7.344, 9.045, 21.217], [8.929, 10.342, 19.581], [2.081, 6.644, 23.229], [5.095, 3.228, 15.216], [3.833, 1.068, 21.413], [9.08, 5.202, 21.705], [7.332, 6.321, 21.409], [5.584, 1.391, 23.227], [1.982, 5.094, 19.584], [7.377, 8.851, 19.083], [3.832, 7.79, 22.801], [4.202, 10.068, 15.781], [0.325, 9.044, 21.217], [7.335, 3.795, 21.22], [0.209, 4.892, 17.28], [6.846, 2.431, 18.116], [7.397, 7.885, 13.307], [0.332, 1.072, 21.412], [2.08, 5.204, 21.707], [3.832, 6.318, 21.414], [0.235, 9.193, 19.043], [5.64, 9.87, 19.554], [5.584, 3.832, 23.175], [6.017, 6.774, 15.582], [7.335, 1.071, 21.408], [-0.022, 10.501, 17.583], [3.436, 0.88, 14.48], [0.332, 3.793, 21.225], [2.079, 9.084, 23.168], [5.583, 6.643, 23.227], [7.335, 2.538, 22.802], [5.583, 5.205, 21.704], [8.567, 1.266, 18.029], [3.834, 9.043, 21.217], [9.202, 7.841, 19.166], [5.645, 5.048, 19.715], [9.974, 10.449, 15.678], [-0.603, 2.404, 18.838], [2.126, 9.798, 19.46], [9.15, 1.917, 16.163], [7.334, 7.79, 22.8], [0.651, 7.633, 17.62], [9.078, 3.83, 23.178], [5.065, 2.352, 17.073], [9.778, 3.949, 15.774], [0.329, 7.792, 22.801], [9.098, 5.128, 19.434], [9.08, 6.639, 23.229], [9.083, 10.452, 21.702], [9.083, 1.387, 23.23], [0.33, 6.319, 21.413], [3.878, 4.917, 18.889], [4.09, 7.037, 18.415], [8.688, 7.454, 15.949], [9.234, 6.502, 17.617], [2.083, 3.833, 23.18], [0.332, 2.538, 22.807], [9.463, 7.612, 13.994], [5.265, 1.738, 13.896], [5.616, 5.099, 14.583], [2.735, 8.903, 16.692], [2.085, 6.561, 15.478], [8.476, 9.69, 14.692], [0.703, 6.877, 12.62], [10.339, 0.373, 12.779], [0.52, 0.839, 14.32], [2.03, 2.245, 13.686], [4.183, 5.283, 13.174], [5.415, 8.763, 17.078], [5.495, 6.752, 17.289], [-0.604, 5.544, 14.528], [0.501, 8.658, 15.243], [7.83, 9.843, 17.325], [1.373, 5.427, 13.962], [7.155, 4.437, 18.629], [7.092, 6.992, 18.171], [2.499, 8.9, 11.979]]}, "run_times": ["melt and quench of 2 cells with the learned potential PET-MAD, 64 runs (164 atoms): 2,057 to 5,938 s each on 4 vCPUs (AMD EPYC, Intel Xeon).", "r²SCAN relaxation, 128 runs (164 atoms): 103 to 852 s each on 16 vCPUs (AMD EPYC, Intel Xeon).", "HSE06 single point, 4 runs (164 atoms): 403 to 654 s each on 16 vCPUs (AMD EPYC)."]}